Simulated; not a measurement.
{"material": "bilayer Ca(OH)₂", "family": "bilayers of layered halides, oxides and other crystals", "design": {"layer": "Ca(OH)2"}, "joint": "bilayer Ca(OH)₂", "method": "Two layers in vacuum, at 0 K, with their atoms and lattice relaxed in r²SCAN+rVV10 (PAW, 500 eV, and 700 eV for the lattice). They are also pressed up to 1.2 Å closer and relaxed again, and the lower minimum is kept. Stiffnesses are those between the layers' centres of mass, with each plane of atoms free to move as a whole, and that for shear is the mean of two directions. The parted layers keep the joint's lattice. Where a crystal has two unlike gaps that alternate, only one is calculated. Band gaps are found on a k-mesh, where any spin–orbit shift is r²SCAN's, and any shift to HSE06 is interpolated from a mesh that may be coarser. Energies and forces have no spin–orbit coupling or dipole correction. No other stacking, magnetic order or charge-density wave is sought.", "check_against_measurements": {"summary": "The gap was compared with those of 43 bulk crystals (Crystallography Open Database), 36 of them with halogens outermost. On the 40 that gave a value it was 0.02 Å too wide on average, and 0.11 Å off in a change between two of them, against 1.0 Å for predicting none. Only three had gaps under 2 Å, which came out about 0.16 Å too narrow, and without them the error is 0.09 Å against 0.46. All but one had at most 8 atoms in a layer's cell, as only half of the list does. The comparison leaves out hydroxides, which are unchecked, and five layers with pnictogens outermost that had been compared earlier, one of which was 1.1 Å wider than its bulk crystal. The stiffnesses were compared with 13 crystals' each, nearly all from a bulk crystal's elastic constants or vibrations, which needn't be a bilayer's. A change in the shear stiffness was off by a factor of 2.3, against 2.7 for predicting none, and one in the normal stiffness by a factor of 2.6, which is no better than predicting none. Without that same pnictogen the factors are 1.5 and 1.9. The work of separation is unchecked.", "properties": {"gap between the layers": {"bar": "met", "least_change_taken_as_resolved": "0.35 Å"}}, "failed": {"normal stiffness": "an error in a change of 0.96 in the logarithm, against a bar of 0.25 and 0.88 for predicting no change"}}, "start": "The layers began as they lie in a measured crystal, of space group 164 (the Crystallography Open Database's entry 1001769; Acta Crystallographica B 49, 812, 1993). Their gap began at 0.70 Å. Once relaxed, they were pressed 1.2 Å closer and relaxed again, which led to the same energy, within 0.002 J/m².", "spins": "The calculation has no spin polarisation.", "k_mesh": [17, 17], "values": {"normal_stiffness_GPa_per_nm": 118.3, "breathing_mode_per_cm": 77.3, "breathing_mode_share_of_rigid_motion": 1.0, "shear_stiffness_GPa_per_nm": 30.6, "shear_modes_per_cm": [39.3, 39.3], "gap_between_outermost_nuclei_angstrom": 0.557, "nearest_atoms": "H–H", "nearest_distance_angstrom": 2.14, "work_of_separation_J_per_m2": 0.45, "rigid_pull_angstrom_and_J_per_m2": [[-0.362, 0.1211], [-0.182, 0.0256], [-0.002, 0.0], [0.178, 0.0169], [0.358, 0.0566], [0.538, 0.1059], [0.718, 0.1565], [0.898, 0.204], [1.078, 0.2462]], "one_layer_as_it_lies_in_the_joint": {"method": "HSE06 plus r²SCAN's spin–orbit shift", "band_gap_eV": 5.23}, "bilayer": {"method": "HSE06 plus r²SCAN's spin–orbit shift", "band_gap_eV": 5.24}}, "structure_before_relaxing": {"lattice_angstrom": [[3.589, 0.0, 0.0], [-1.7945, 3.1082, 0.0], [0.0, 0.0, 25.92]], "symbols": ["Ca", "O", "O", "H", "H", "Ca", "O", "O", "H", "H"], "positions_angstrom": [[0.0, 0.0, 10.504], [0.0, 2.072, 11.654], [1.794, 1.036, 9.355], [0.0, 2.072, 12.609], [1.794, 1.036, 8.4], [0.0, 0.0, 15.415], [0.0, 2.072, 16.565], [1.794, 1.036, 14.266], [0.0, 2.072, 17.52], [1.794, 1.036, 13.311]], "layer": [0, 0, 0, 0, 0, 1, 1, 1, 1, 1]}, "structure": {"lattice_angstrom": [[3.5738, 0.0, 0.0], [-1.7869, 3.095, 0.0], [0.0, 0.0, 25.92]], "symbols": ["Ca", "O", "O", "H", "H", "Ca", "O", "O", "H", "H"], "positions_angstrom": [[0.0, 0.0, 10.575], [0.0, 2.063, 11.719], [1.787, 1.032, 9.442], [0.0, 2.063, 12.682], [1.787, 1.032, 8.483], [0.0, 0.0, 15.347], [0.0, 2.063, 16.48], [1.787, 1.032, 14.203], [0.0, 2.063, 17.439], [1.787, 1.032, 13.24]], "layer": [0, 0, 0, 0, 0, 1, 1, 1, 1, 1]}, "run_times": ["r²SCAN+rVV10 relaxation of the lattice in the DFT code, 2 runs (10 atoms): 27 to 49 s each on 16 vCPUs (AMD EPYC).", "r²SCAN+rVV10 relaxation (10 atoms): 7 s on 16 vCPUs (AMD EPYC).", "r²SCAN+rVV10 relaxation, 2 runs (5 atoms): 34 to 36 s each on 4 vCPUs (AMD EPYC).", "r²SCAN+rVV10 single points, 6 runs (10 atoms): 53 to 595 s each on 16 vCPUs (AMD EPYC, Intel Xeon).", "r²SCAN+rVV10 band edges, 4 runs (5 to 10 atoms): 3 to 5 s each on 16 vCPUs (AMD EPYC).", "r²SCAN spin–orbit band edges, 2 runs (5 to 10 atoms): 8 to 25 s each on 16 vCPUs (AMD EPYC, Intel Xeon).", "HSE06 band edges, 2 runs (5 to 10 atoms): 9 to 13 s each on 16 vCPUs (AMD EPYC)."]}